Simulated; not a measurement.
{"formula": "LaCeOs2P2O2", "space_group": "P4mm", "property": "band gap", "method": {"name": "HSE06, without phonons or spin–orbit coupling", "program": "dft", "known_error": "In our tests HSE06 left no gap in two magnets that are measured to have one of about 1 eV or more."}, "notes": ["The calculation keeps the crystal's symmetry, so it could miss a gap that needs orbitals or charges to order, or atoms to pair.", "The remaining notes are on the crystal's structure and ground state.", "r²SCAN leaves the 4f electron of trivalent Ce at the Fermi level, which can make an insulator a metal. A partly filled 4f shell has several states in r²SCAN, and a calculation can end in one that is up to 0.1 eV per atom above the lowest.", "r²SCAN can give a metal moments that are too large, or that the real one lacks, and can choose the wrong order."], "caution": "The crystal's structure or ground state is in some doubt; see the notes after the results.", "structure": {"cell": {"a": 4.048, "c": 8.276}, "sites": [["La", "1a", 0, 0, 0], ["Ce", "1b", 0.5, 0.5, 0.2937], ["Os", "2c", 0.5, 0, 0.6432], ["P", "1a", 0, 0, 0.5031], ["P", "1b", 0.5, 0.5, 0.7849], ["O", "2c", 0.5, 0, 0.1542]], "relaxed_in": "r²SCAN", "starting_structure": "a calculated one from the Open Quantum Materials Database"}, "values": {"band_gap_eV": 0.0, "sizes_of_the_largest_moments_within_atomic_spheres_μB": {"Ce": 0.9}}, "ground_state": {"method": "r²SCAN", "program": "dft", "energy_above_hull_meV_per_atom": 0, "band_gap_eV": 0.0, "band_gap_with_spin_orbit_eV": 0.0, "magnetic_order": "antiferromagnetic", "kind_of_order_is_decided_in_this_method": false}, "notes_on_the_results": {"notes": ["The remaining notes are on the crystal's structure and ground state.", "The magnetic order is undecided, since the lowest states are too close to rank with confidence."]}, "run_times": {"this_property": ["HSE06 single point with band energies (16 atoms, 72 k-points, bands at 5 k-points, spin-polarised): 49 min on 16 vCPUs (Intel Xeon).", "HSE06 single point with band energies (16 atoms, 72 k-points, bands at 5 k-points, spin-polarised): 7.5 min on 32 vCPUs (Intel Xeon).", "PBEsol+U single point, 2 runs (16 atoms, 8 k-points, spin-polarised): 18 to 25 s each on 4 vCPUs (Intel Xeon).", "PBEsol+U search for the lowest filling of the orbitals (16 atoms, 8 k-points, spin-polarised, light settings): 33 s on 4 vCPUs (Intel Xeon).", "Together these used 17 vCPU-hours."]}}